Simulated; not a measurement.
{"formula": "Cr3Ir5", "space_group": "Amm2", "property": "Mössbauer parameters", "of": {"nucleus": "193Ir"}, "method": {"name": "r²SCAN", "program": "dft", "known_error": "These runs use the DFT code's usual PAW data, as the ground state did."}, "notes": ["The hyperfine field rests on the calculated magnetic order, leaves out its orbital and dipolar parts, which can be as large, and isn't given as a value. It has hardly been tested at this nucleus, and may be several times off.", "Spin–orbit coupling is left out, which can move the gradients at and beside Ir. In our tests it moved some heavy elements' by next to nothing, and Bi's in Bi₂Se₃ by over half.", "The gradients are those of the magnetic state, whose order, uneven filling of the orbitals or slight distortion can give a site a gradient or an asymmetry that the structure's symmetry forbids.", "The remaining notes are on the crystal's structure and ground state.", "r²SCAN puts the magnetic metals Cr, Fe and Co too low in energy beside many of their compounds, so one that has been made can seem unstable, most of all where that element is among its competing phases.", "r²SCAN can give a metal moments that are too large, or that the real one lacks, and can choose the wrong order.", "r²SCAN's large moments on Cr made several metals' volumes over 5% too large in our tests."], "caution": "The crystal's structure or ground state is in some doubt; see the notes after the results.", "values": {"sites": {"Ir1": {"isomer_shift_mm_per_s": 0.81, "quadrupole_splitting_mm_per_s": -0.44, "Vzz_1e21_V_per_m2": -2.73, "asymmetry": 0.6, "Vzz_axis": "along c", "contact_hyperfine_field_T": null}, "Ir2": {"isomer_shift_mm_per_s": 0.87, "quadrupole_splitting_mm_per_s": 0.69, "Vzz_1e21_V_per_m2": 4.2, "asymmetry": 0.61, "Vzz_axis": "at 82° to its shortest bond (to Cr)", "contact_hyperfine_field_T": null}, "Ir3": {"isomer_shift_mm_per_s": 0.81, "quadrupole_splitting_mm_per_s": 0.61, "Vzz_1e21_V_per_m2": 3.7, "asymmetry": 0.63, "Vzz_axis": "at 70° to its shortest bond (to Cr)", "contact_hyperfine_field_T": null}}, "mean_isomer_shift_mm_per_s": 0.83}, "structure": {"cell": {"a": 4.331, "b": 5.42, "c": 9.319}, "sites": [["Cr", "2a", 0, 0, -0.004], ["Cr", "2a", 0, 0, 0.5], ["Cr", "2b", 0.5, 0, 0.169], ["Ir", "2b", 0.5, 0, 0.6653], ["Ir", "4d", 0, 0.2498, 0.2462], ["Ir", "4e", 0.5, 0.2518, 0.9174]], "relaxed_in": "r²SCAN", "starting_structure": "a calculated one, made by putting other elements into a structure from the Materials Project or the Crystallography Open Database and relaxing it with the learned potential PET-OMat"}, "ground_state": {"method": "r²SCAN", "program": "dft", "energy_above_hull_meV_per_atom": 7, "magnetic_order": "ferrimagnetic"}, "notes_on_the_results": {"notes": ["The parameters are for atoms at rest. Velocities are for the γ ray of 73 keV. The splitting has the sign of eQVzz, for the ground level's tabulated quadrupole moment Q of +751 mb (Stone, IAEA, INDC(NDS)-0833, 2021). A site's number counts its element's sites in the structure's order.", "At Ir1 the calculation gives a contact hyperfine field of −52.6 T, counted as positive along the crystal's net spin moment.", "At Ir2 the calculation gives a contact hyperfine field of −31.5 T, counted as positive along the crystal's net spin moment.", "At Ir3 the calculation gives a contact hyperfine field of −34.1 T, counted as positive along the crystal's net spin moment.", "By Löwdin's projections in the DFT code, Ir1's d orbitals hold 7.84 electrons, and dxy + dx²−y² − (dxz + dyz)/2 − dz² is +0.01, with z along the axis of Vzz; Ir2's d orbitals hold 7.91 electrons, and dxy + dx²−y² − (dxz + dyz)/2 − dz² is −0.05, with z along the axis of Vzz; Ir3's d orbitals hold 7.92 electrons, and dxy + dx²−y² − (dxz + dyz)/2 − dz² is +0.07, with z along the axis of Vzz. These counts move charge from anions to cations, so they compare only between sites with like neighbours, and to about 0.03 electron. A positive imbalance makes Vzz more positive, but uneven p orbitals, which aren't counted, often outweigh it.", "The isomer shift is against Ir metal, from the density at the nucleus by a straight line that is fitted to the measured shifts of 7 sites. So few sites make the known error itself unsure, and five of them are complex ions, which we calculated in salts of our own choice.", "The remaining notes are on the crystal's structure and ground state.", "Another structure of this formula, one from Alexandria in space group Cmmm, lies 7 meV per atom below the crystal."]}, "run_times": {"this_property": ["r²SCAN single point with electric field gradients (8 atoms, 3,510 k-points, spin-polarised): 1.8 min on 16 vCPUs (Intel Xeon).", "r²SCAN single point with electric field gradients on a coarser k-mesh as a check (8 atoms, 1,728 k-points, spin-polarised): 96 s on 16 vCPUs (Intel Xeon).", "r²SCAN single point (8 atoms, 864 k-points, spin-polarised): 55 s on 16 vCPUs (AMD EPYC).", "Together these used 70 vCPU-minutes."]}}